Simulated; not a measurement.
{"formula": "P4O6S4", "space_group": "I-4c2", "property": "band gap", "method": {"name": "HSE06, without phonons or spin–orbit coupling, but for the values that name the coupling", "program": "dft", "known_error": "In our tests on crystals of molecules or rare-gas atoms, HSE06's gap was 2 to 4.6 eV narrower than our G₀W₀'s and 3.8 narrower than one measured band gap, though 0.3 above one edge of absorption."}, "notes": ["Coordinates of k are in the reciprocal axes of the conventional cell."], "structure": {"cell": {"a": 8.863, "c": 13.517}, "sites": [["P", "16i", 0.0498, 0.1535, 0.0749], ["O", "8f", 0, 0, 0.1312], ["O", "16i", 0.089, 0.1779, 0.499], ["S", "16i", 0.1015, 0.318, 0.1543]], "relaxed_in": "r²SCAN+rVV10", "starting_structure": "a measured one from the Crystallography Open Database"}, "values": {"band_gap_eV": 5.19, "gap_type": "direct", "valence_top_at": "zone-boundary point k = (0, 0, 1)", "conduction_bottom_at": "zone-boundary point k = (0, 0, 1)", "least_direct_gap_eV": 5.19, "band_gap_with_spin_orbit_eV": 5.19}, "ground_state": {"method": "r²SCAN+rVV10", "program": "dft", "energy_above_hull_meV_per_atom": 29, "band_gap_eV": 4.4, "magnetic_order": "none"}, "notes_on_the_results": {"notes": ["Spin–orbit coupling doesn't change the gap in r²SCAN on this structure, and so is taken not to change HSE06's.", "The remaining notes are on the crystal's structure and ground state.", "Its volume ends 6% smaller than in the measured structure from which it began. The calculation leaves out thermal and zero-point expansion."]}, "run_times": {"this_property": ["HSE06 single point with band energies (28 atoms, 16 k-points, bands at 2 k-points): 37 s on 16 vCPUs (AMD EPYC).", "r²SCAN single point, 2 runs (28 atoms): 13 s (16 k-points) and 22 s (75 k-points) on 4 vCPUs (AMD EPYC).", "r²SCAN single point with band energies, 2 runs (28 atoms, 16 k-points): 12 s (bands at 14 k-points) and 16 s (bands at 37 k-points) on 16 vCPUs (AMD EPYC).", "r²SCAN+SOC single point with band energies (28 atoms, 16 k-points, with a search for the band edges over many further k-points): 90 s on 16 vCPUs (AMD EPYC).", "Together these used 44 vCPU-minutes.", "Of these, the runs added for a study of the band edges with spin–orbit coupling (methods run: r²SCAN, r²SCAN+SOC) used 34 vCPU-minutes.", "A calculation may also rest on runs that weren't added for it."]}}